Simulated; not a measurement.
{"formula": "Zr4C3N", "space_group": "R-3m", "property": "Bader charges", "method": {"name": "r²SCAN, with Bader's analysis of the density", "program": "our DFT code", "known_error": "In our tests on over 100 crystals, our DFT code's and VASP's mean charges of an element differed by 0.01 e in the median, and by about 0.3 e at most, in perchlorates, where our DFT code's match a calculation with all the electrons."}, "notes": ["Sites are numbered by element in the order of the structure's list, and are given only where an element's atoms differ by 0.05 e or more.", "A Bader charge is not an oxidation state: in a salt it's usually smaller, and in an alloy it also counts how the atoms share the space.", "Our own script averages the atoms' charges, and gives any maximum of the density on a bond between two like atoms of a non-metal or metalloid to those atoms.", "Electrons between the atoms, as in an electride, count as an atom's unless the density has a maximum there."], "caution": "The crystal's structure or ground state is in some doubt; see the notes after the results.", "structure": {"cell": {"a": 3.314, "c": 32.417}, "sites": [["Zr", "6c", 0, 0, 0.1241], ["Zr", "6c", 0, 0, 0.3745], ["C", "3a", 0, 0, 0], ["C", "6c", 0, 0, 0.2481], ["N", "3b", 0, 0, 0.5]], "relaxed_in": "r²SCAN", "starting_structure": "a calculated one from the Materials Project"}, "values": {"mean_charges_e": {"Zr": 2.02, "C": -2.07, "N": -1.88}, "charges_of_unlike_sites_e": {"Zr1": 2.07, "Zr2": 1.98}, "mean_basin_volumes_Å3": {"Zr": 11.5, "C": 14.5, "N": 13.5}}, "ground_state": {"method": "r²SCAN", "program": "our DFT code", "energy_above_hull_meV_per_atom": 7, "magnetic_order": "none"}, "notes_on_the_results": {"notes": ["The remaining notes are on the crystal's structure and ground state.", "The crystal lies 7 meV per atom above another structure of this formula, one from our own calculations in space group Pm-3m."]}, "run_times": {"this_property": ["Our DFT code, r²SCAN single point with Bader charges (8 atoms, 1,024 k-points): 13 s on 4 vCPUs (AMD EPYC)."]}}